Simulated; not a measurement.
{"formula": "Na", "space_group": "Im-3m", "property": "the elastic constants, and the bulk, shear and Young's moduli", "method": {"name": "small strains, starting from the crystal as relaxed in PBE", "program": "our DFT code", "run_in": "PBE", "as_run": ["Our DFT code strained the relaxed crystal, in PBE."], "in_general": "The cell is strained slightly along each independent direction, its atoms are relaxed, and the elastic constants are read from the stresses, in the ground state's own method and magnetic order. The moduli are Hill's means for a dense polycrystal at 0 K. They say how a perfect crystal gives at first, and nothing of when it yields or breaks. Our DFT code, VASP or ABINIT gives the forces and stresses, and our own scripts fit the constants to them. Outside our DFT code they also relax the atoms, and they correct VASP's stress for its cutoff."}, "notes": ["Our DFT code strained the relaxed crystal, in PBE."], "caution": "Some of these results are doubtful; see the notes after them.", "values": {"bulk_modulus_in_GPa": 8, "shear_modulus_in_GPa": 3, "Young's_modulus_in_GPa": 7}, "structure": {"cell": {"a": 4.197}, "sites": [["Na", "2a", 0, 0, 0]], "relaxed_in": "PBE", "starting_structure": "a measured one from the Crystallography Open Database"}, "notes_on_the_results": {"notes": ["Elastic constants in GPa (atoms relaxed under strains of about 2%): C₁₁ = 8.8, C₁₂ = 7.3, C₄₄ = 6.2.", "A polycrystal, by Hill's mean: bulk modulus 7.8 GPa, shear modulus 2.8 GPa, Young's modulus 7.4 GPa, Poisson's ratio 0.34. The crystal is so anisotropic that the mean is only a rough guide, since Reuss's and Voigt's bounds put the shear modulus between 1.5 and 4.0 GPa."]}, "run_times": {"this_calculation": ["Our DFT code, PBE relaxation in a fixed cell for the elastic constants, 2 runs (1 atom, 23×23×23 k-mesh, 1 step): 15 to 16 s each on 4 vCPUs (Intel Xeon)."]}}